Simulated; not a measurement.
{"formula": "Sr2CaWN4", "space_group": "Pmn2_1", "property": "large polarons", "method": {"name": "r²SCAN, by Fröhlich's model and Feynman's solution of it, from the band masses, the Born charges and the vibrations at Γ", "program": "dft", "known_error": "In our tests on six simple semiconductors and halides, the electrons' coupling lay within 20% of the value that follows from measurements in five (listed by Devreese, arXiv:cond-mat/0004497) and was half of it in CuCl (whose measured phonon we took from memory), and holes, edges of d or f bands and compounds of Pb, Bi or Po weren't tested."}, "notes": ["Spin–orbit coupling is left out. Where an edge is made of the levels of W, other than s levels, it can change that carrier's mass severalfold, and the other values change with the mass.", "Masses are in electron masses, at the polar phonons' energy from each band edge, and α is the Fröhlich coupling. The model leaves out short-range forces, which can trap a carrier whatever its α.", "Here k is in the reciprocal vectors of the cell that is given.", "The remaining notes are on the crystal's structure and ground state.", "The gap in r²SCAN is typically 20 to 30% too narrow, by our tests."], "caution": "Some of these results are doubtful; see the notes after them.", "structure": {"cell": {"a": 7.669, "b": 6.862, "c": 5.637}, "sites": [["Sr", "4b", 0.2443, 0.1762, 0], ["Ca", "2a", 0, 0.3563, 0.4923], ["W", "2a", 0, 0.6703, 0.9682], ["N", "2a", 0, 0.4103, 0.0739], ["N", "2a", 0, 0.6605, 0.6416], ["N", "4b", 0.2099, 0.8042, 0.044]], "relaxed_in": "r²SCAN", "starting_structure": "a calculated one from the Alexandria database"}, "values": {"electron_frohlich_coupling": 2.42, "electron_polaron_binding_meV": 136, "electron_polaron_mass_m_e": 2.6, "hole_frohlich_coupling": 2.58, "hole_polaron_binding_meV": 144, "hole_polaron_mass_m_e": 2.9, "mean_longitudinal_polar_phonon_meV": 54}, "ground_state": {"method": "r²SCAN", "program": "dft", "energy_above_hull_meV_per_atom": 55, "magnetic_order": "none"}, "notes_on_the_results": {"notes": ["ε∞ is 4.63 and ε₀ is 10.1, and 1/ε∞ − 1/ε₀, as a mean over directions, is 0.117. The longitudinal polar modes that screen most lie between 25 and 100 meV. One mean stands for them only roughly.", "Electrons, at a point near k = (0, 0.1, 0): the conductivity mass is 1.4, and α uses ⟨√m⟩² = 1.6. Summed over the polar modes, α is 2.42, and with a mean phonon of 54 meV the length √(ħ/2mω) is 6.6 Å. The polaron is bound by 136 meV, and its mass is 2.6. With the band's anisotropy, the coupling is taken to add to the polaron's mass as α = 2.89 would in a round band. By direction and band, the masses run from about 0.79 to 4.1 or more, so one mass stands for them only roughly.", "Holes, at the zone-boundary point k = (0, 0.5, 0): the conductivity mass is 1.7, and α uses ⟨√m⟩² = 1.8. Summed over the polar modes, α is 2.58, and with a mean phonon of 54 meV the length √(ħ/2mω) is 6.3 Å. The polaron is bound by 144 meV, and its mass is 2.9.", "In this method a strain lowers the structure's energy, so it is mechanically unstable, and these values are for it undistorted."]}, "run_times": {"this_property": ["r²SCAN DFPT Γ-point phonons, permittivity and Born charges with their ground state (16 atoms, 48 k-points, further k-points of its own for the field's response): 1.8 min on 16 vCPUs (Intel Xeon).", "r²SCAN single point with band energies, 2 runs (16 atoms, 36 k-points): 16 s (bands at 56 k-points) and 34 s (bands at 99 k-points) on 16 vCPUs (Intel Xeon).", "r²SCAN single point with band energies (16 atoms, 36 k-points, bands at 1 k-point): 11 s on 4 vCPUs (Intel Xeon).", "Together these used 42 vCPU-minutes."]}}